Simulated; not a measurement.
{"formula": "In5I4Cl", "space_group": "I4", "property": "relaxed structure and formation energy", "method": {"name": "r²SCAN+rVV10", "program": "our DFT code"}, "notes": ["The values with spin–orbit coupling rest on a further run, with no atom moved. All the others leave it out. In our tests on six compounds, our DFT code and VASP differed by 0.01 eV per atom on average in the coupling's effect on the formation energy.", "The hull is built from a list of measured and predicted phases of these elements, in the same method. Most of those were relaxed by a learned potential and then loosely by DFT, which in a few left the potential's cell as it was.", "A label such as In1 counts that element's sites, in the structure's order.", "The formation energy is relative to fcc In, solid I₂ and Cl₂ molecules.", "Our list of phases has no other structure of this formula, so none was compared.", "The gap of a halide in r²SCAN+rVV10 is typically 25 to 35% too narrow, by our tests."], "caution": "Some of these results are doubtful; see the notes after them.", "structure": {"cell": {"a": 10.359, "c": 6.808}, "sites": [["In", "2a", 0, 0, 0], ["In", "8c", 0.0899, 0.2624, 0.6005], ["I", "8c", 0.0758, 0.3108, 1.1169], ["Cl", "2a", 0, 0, 0.3978]], "relaxed_in": "r²SCAN+rVV10", "before_relaxation": {"source": "a calculated one from the Alexandria database", "space_group": "I4", "cell": {"a": 10.897, "c": 6.984}, "sites": [["In", "2a", 0, 0, 0], ["In", "8c", 0.0948, 0.2833, 0.4816], ["I", "8c", 0.0893, 0.307, 0.9867], ["Cl", "2a", 0, 0, 0.417]]}}, "values": {"formation_energy_eV_per_atom": -0.566, "energy_above_hull_meV_per_atom": 53, "cohesive_energy_eV_per_atom": 2.6, "band_gap_eV": 1.8, "gap_is_direct": true, "least_direct_gap_eV": 1.8, "density_g_per_cm3": 5.08, "volume_Å3_per_atom": 36.53, "magnetic_order": "none", "formation_energy_with_spin_orbit_eV_per_atom": -0.551, "band_gap_with_spin_orbit_eV": 1.73, "least_direct_gap_with_spin_orbit_eV": 1.73, "dimensions_of_bonding": 3, "is_polar": true, "nearest_neighbours_Å": {"In–Cl": 2.71, "In–I": 3.33}, "neighbours": {"In1": "1 Cl at 2.71 Å and 4 I at 3.41 Å", "In2": "1 Cl at 3.19 Å and 5 I at 3.33 to 3.55 Å", "I": "6 In at 3.33 to 3.55 Å", "Cl": "5 In (1 at 2.71 and 4 at 3.19 Å)"}, "shortest_distances_of_other_pairs_Å": {"In–In": 3.96}, "lowest_mixture_of_other_formulas": [{"formula": "InI", "space_group": "Cmcm", "share_of_atoms": 0.8, "formation_energy_eV_per_atom": -0.522, "structure_is_from": "the Materials Project"}, {"formula": "In7Cl9", "space_group": "Pa-3", "share_of_atoms": 0.178, "formation_energy_eV_per_atom": -1.137, "structure_is_from": "the Materials Project"}, {"formula": "In", "share_of_atoms": 0.022}], "energy_above_that_mixture_meV_per_atom": 53}, "notes_on_the_results": {"notes": ["DFT reaches this structure both by itself and after a learned potential has taken the relaxation's first steps. No distortion of lower symmetry was looked for, except any that an order of spins or orbitals brings, so the crystal may be unstable against one.", "The crystal's relaxation moved far from the starting structure.", "Through its 4 I and 1 Cl, In1 shares edges with 8 In, and corners with 8 In (In–I–In 69 to 158°). Through its 5 I and 1 Cl, In2 shares edges with 11 In, and corners with 7 In (In–I/Cl–In 69 to 174°).", "No moments survive from a start with parallel spins.", "The band gap is direct, at the zone-boundary point k = (0.5, 0, 0.5). Here k is in the reciprocal axes of the conventional cell."], "on_the_method": {"known_error": "On compounds with a large volume per atom in our tests, it missed measured formation enthalpies by 0.06 eV per atom and volumes by 1.7% on average. Its competing phases and elements may have used any of our builds. Put on one zero, their energies agreed within 0.13 meV per atom in nine of ten, but about one magnetic run in fifty ended in another state."}}, "run_times": {"relaxation_and_ground_state": ["The learned potential PET-MAD, first guess at the structure, which DFT may not use (10 atoms): 9 s on 4 vCPUs (AMD EPYC).", "Our DFT code, r²SCAN+rVV10 single point, 3 runs (10 atoms): from 16 s (3×3×3 k-mesh) to 23 s (32 k-points, spin-polarised) on 4 vCPUs (Intel Xeon), summing to 57 s.", "Our DFT code, r²SCAN+rVV10 relaxation, 3 runs (10 atoms): from 18 s (3×3×3 k-mesh, 3 steps) to 47 s (3×3×3 k-mesh, 7 steps) on 4 vCPUs (Intel Xeon), summing to 94 s.", "Our DFT code, r²SCAN+rVV10 relaxation (10 atoms, 108 k-points, 2 steps): 14 s on 16 vCPUs (Intel Xeon).", "Our DFT code, r²SCAN+rVV10 single point with band energies, 2 runs (10 atoms, 32 k-points, bands at 39 k-points): 9 to 11 s each on 16 vCPUs (Intel Xeon).", "Our DFT code, r²SCAN+rVV10 single point with band energies (10 atoms, 32 k-points, bands at 15 k-points): 20 s on 4 vCPUs (Intel Xeon).", "Our DFT code, r²SCAN+rVV10+SOC single point with band energies (10 atoms, 3×3×3 k-mesh, bands at 9 k-points): 14 s on 16 vCPUs (Intel Xeon).", "Together these used 25 vCPU-minutes."]}}